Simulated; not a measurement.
{"formula": "Y6CrBi2", "space_group": "P-62m", "property": "magnetocrystalline anisotropy and orbital moments", "method": {"name": "r²SCAN with spin–orbit coupling, in the projected form, by second variation, summed by tetrahedra", "program": "dft", "known_error": "On 20 ferromagnetic metals in our tests, given their measured structures and orders, it had the measured easy direction for 16 and the anisotropy constant within a factor of two for 10, but another order can reverse its sign. r²SCAN has no unique form for spins that can tilt. On 60 random magnets with small cells, in the DFT code but with smearing, older PAW data and coarser k-meshes, the spin–orbit part in its multicollinear form, which we trust less, differed from the projected form's by a median of 21%, and had the other sign for 6. In the projected form, second variation came within 10% of self-consistent runs for 56 of the 58 of those that had both."}, "notes": ["With so heavy an element, second variation can be a third off a self-consistent result.", "The anisotropy is for 0 K, and includes the dipolar energy. We haven't tested the orbital moments against measurements.", "An element's sites are numbered as they come in the structure.", "The remaining notes are on the crystal's structure and ground state.", "r²SCAN+rVV10 can give a metal moments that are too large, or that the real one lacks, and can choose the wrong order."], "values": {"anisotropy_constant_MJ_per_m3": -0.043, "anisotropy_energy_meV_per_magnetic_atom": -0.07, "easy_plane_at_right_angles_to": "c", "direction_is_clear_of_the_k_point_error": true, "orbital_moments_μB": {"spins along c": {"Y1": -0.027, "Y2": -0.006, "Cr": -0.02, "Bi": 0.006}, "spins along a": {"Y1": -0.012, "Y2": -0.017, "Cr": -0.027, "Bi": 0.008}}}, "structure": {"cell": {"a": 8.327, "c": 4.345}, "sites": [["Y", "3f", 0.4042, 0, 0], ["Y", "3g", 0.7591, 0, 0.5], ["Cr", "1a", 0, 0, 0], ["Bi", "2d", "1/3", "2/3", 0.5]], "relaxed_in": "r²SCAN+rVV10", "starting_structure": "a calculated one from the Alexandria database"}, "ground_state": {"method": "r²SCAN+rVV10", "program": "dft", "energy_above_hull_meV_per_atom": 0, "magnetic_order": "ferrimagnetic"}, "notes_on_the_results": {"notes": ["Spin–orbit coupling is added to the collinear state by second variation. In r²SCAN the spin moments within atomic spheres are Y1 0.41, Y2 0.27, Cr −3.62 μB. The magnetic atoms are taken to be those of Cr.", "The spins lie in the plane at right angles to c. Along c they cost 0.070 meV per magnetic atom more, so K = −0.043 MJ/m³, to within about 0.015 from the k-points and how they are summed.", "In meV per magnetic atom, the energy along a less that along c is made of −0.063 from spin–orbit coupling in second variation with smearing, −0.025 from removing the smearing and +0.018 from the dipolar fields between the atoms (without a sample's shape). Half the change in each element's spin–orbit energy is Y −0.191, Cr −0.008, Bi +0.115. That splits what two elements cause together equally between them, and would add up to the first part if second order were exact.", "Orbital moments are means over a site's atoms, projected on orthogonalised (Löwdin) atomic orbitals, in second variation, and positive where parallel to the atom's spin.", "The dipolar part is summed over the spin density of the run without spin–orbit coupling. It leaves out each atom's field on itself, taking an atom to be all the points that lie nearest to it. With touching spheres as the atoms, it would be +0.011 meV per magnetic atom, in place of +0.018.", "In its projected form, r²SCAN sees the spin density only along the direction that is being tested, so a tilt of the spins away from that direction has no exchange field.", "The finest k-mesh has 1,800 points. The directions' energies are summed on it by tetrahedra, which have no smearing but converge more slowly with the k-mesh. The density, the spin and orbital moments and the elements' shares have a Gaussian smearing of 0.1 eV. The PAW data and the cutoff, of 528 eV, are the defaults of the DFT code."]}, "run_times": {"this_property": ["r²SCAN single point (9 atoms, 225 k-points, spin-polarised): 42 s on 4 vCPUs (Intel Xeon).", "NumPy and SciPy, dipolar sum over the spin density: 9 s on 4 vCPUs (Intel Xeon).", "r²SCAN single point with force-theorem magnetic anisotropy, continued from the converged state (9 atoms, 225 k-points, 1,800-point k-mesh for the non-self-consistent bands, spin-polarised): 4.5 min on 4 vCPUs (Intel Xeon).", "Together these used 21 vCPU-minutes."]}}